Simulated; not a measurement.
{"formula": "RhGeO4", "space_group": "I4_1md", "property": "Bader charges", "method": {"name": "r²SCAN, with Bader's analysis of the density", "program": "our DFT code", "known_error": "In our tests on over 100 crystals, our DFT code's and VASP's mean charges of an element differed by 0.01 e in the median, and by about 0.3 e at most, in perchlorates, where our DFT code's match a calculation with all the electrons."}, "notes": ["Sites are numbered by element in the order of the structure's list, and are given only where an element's atoms differ by 0.05 e or more.", "A Bader charge is not an oxidation state: in a salt it's usually smaller, and in an alloy it also counts how the atoms share the space.", "Our own script averages the atoms' charges, and gives any maximum of the density on a bond between two like atoms of a non-metal or metalloid to those atoms.", "Electrons between the atoms, as in an electride, count as an atom's unless the density has a maximum there.", "The remaining notes are on the crystal's structure and ground state.", "Without a U, r²SCAN can turn an insulating oxide or halide with moments into a metal.", "r²SCAN can give a metal moments that are too large, or that the real one lacks, and can choose the wrong order."], "caution": "The crystal's structure or ground state is in some doubt; see the notes after the results.", "structure": {"cell": {"a": 6.287, "c": 5.997}, "sites": [["Rh", "4a", 0, 0, 0], ["Ge", "4a", 0, 0, 0.4975], ["O", "8b", 0, 0.3038, 0.513], ["O", "8b", 0, 0.3075, 0.9923]], "relaxed_in": "r²SCAN", "starting_structure": "a calculated one from the Alexandria database"}, "values": {"mean_charges_e": {"Rh": 1.71, "Ge": 2.56, "O": -1.07}, "charges_of_unlike_sites_e": {"O1": -1.16, "O2": -0.98}, "mean_basin_volumes_Å3": {"Rh": 10.6, "Ge": 6.1, "O": 10.6}}, "ground_state": {"method": "r²SCAN", "program": "our DFT code", "energy_above_hull_meV_per_atom": 23, "magnetic_order": "ferromagnetic"}, "notes_on_the_results": {"notes": ["The remaining notes are on the crystal's structure and ground state.", "The ground state leaves out spin–orbit coupling, which is strong on Rh, and can change or remove the moments, and with them the order and any gap."]}, "run_times": {"this_property": ["Our DFT code, r²SCAN single point with Bader charges (12 atoms, 768 k-points, spin-polarised): 25 s on 16 vCPUs (AMD EPYC)."]}}